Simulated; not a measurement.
{"formula": "K3Cu3Ta2S8", "space_group": "C2/c", "property": "Bader charges", "method": {"name": "r²SCAN+rVV10, with Bader's analysis of the density", "program": "our DFT code", "known_error": "In our tests on over 100 crystals, our DFT code's and VASP's mean charges of an element differed by 0.01 e in the median, and by about 0.3 e at most, in perchlorates, where our DFT code's match a calculation with all the electrons."}, "notes": ["Sites are numbered by element in the order of the structure's list, and are given only where an element's atoms differ by 0.05 e or more.", "A Bader charge is not an oxidation state: in a salt it's usually smaller, and in an alloy it also counts how the atoms share the space.", "Our own script averages the atoms' charges, and gives any maximum of the density on a bond between two like atoms of a non-metal or metalloid to those atoms.", "The values leave out spin–orbit coupling.", "The remaining notes are on the crystal's structure and ground state.", "r²SCAN+rVV10 puts Cu's and Ag's filled d levels too high, so such a compound's gap is typically 0.6 to 1.1 eV too narrow, and can close."], "structure": {"cell": {"a": 23.325, "b": 5.51, "c": 14.196, "beta": 121}, "sites": [["K", "4a", 0, 0, 0], ["K", "8f", 0.1898, 0.4669, 0.0932], ["Cu", "4e", 0, 0.7261, 0.25], ["Cu", "8f", 0.1231, 0.2217, 0.2816], ["Ta", "8f", 0.1269, 0.2785, 0.7807], ["S", "8f", 0.038, 0.4837, 0.1591], ["S", "8f", 0.0916, 0.0425, 0.8753], ["S", "8f", 0.1575, 0.0262, 0.6866], ["S", "8f", 0.2125, 0.4727, 0.3929]], "relaxed_in": "r²SCAN+rVV10", "starting_structure": "a calculated one from the Materials Project"}, "values": {"mean_charges_e": {"K": 0.85, "Cu": 0.46, "Ta": 1.95, "S": -0.98}, "charges_of_unlike_sites_e": {"S1": -0.96, "S2": -0.94, "S3": -1.04, "S4": -0.98}, "mean_basin_volumes_Å3": {"K": 21.9, "Cu": 13.9, "Ta": 13.9, "S": 31.7}}, "ground_state": {"method": "r²SCAN+rVV10", "program": "our DFT code", "energy_above_hull_meV_per_atom": 0, "magnetic_order": "none"}, "run_times": {"this_property": ["Our DFT code, r²SCAN+rVV10 single point with Bader charges (32 atoms, 60 k-points): 44 s on 16 vCPUs (AMD EPYC)."]}}